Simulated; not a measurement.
{"formula": "SrBiCuSe3", "space_group": "P2_1/m", "property": "spin–orbit splittings at the band edges", "method": {"name": "r²SCAN with spin–orbit coupling", "program": "dft", "known_error": "In our tests on 11 semiconductors with no atom heavier than tellurium, r²SCAN's split-off energies were typically 5% under the measured ones (in Carrier and Wei, arXiv:cond-mat/0403409), while its gaps are usually too narrow, and its spin splittings have had only one test against measurement (Sakano et al., arXiv:1205.3005)."}, "notes": ["The bands, and so the gap, were made self-consistent with spin–orbit coupling, with no atom moved.", "The crystal has an inversion, which with time reversal keeps every level twofold, so no band's spins are split.", "Coordinates of k are in the reciprocal axes of the conventional cell.", "The remaining notes are on the crystal's structure and ground state.", "The ground state's two gaps alone don't show whether spin–orbit coupling has inverted the bands.", "r²SCAN+rVV10 puts Cu's and Ag's filled d levels too high, so such a compound's gap is typically 0.6 to 1.1 eV too narrow, and can close.", "With spin–orbit coupling a gap in r²SCAN+rVV10 is usually too narrow, unless the bands are inverted, so it needn't be nearer the real one than the gap without."], "caution": "Some of these results are doubtful; see the notes after them.", "structure": {"cell": {"a": 8.704, "b": 4.108, "c": 8.971, "beta": 102.7}, "sites": [["Sr", "2e", 0.1774, 0.25, 0.2408], ["Bi", "2e", 0.6671, 0.25, 0.1624], ["Cu", "2e", 0.0724, 0.25, 0.5751], ["Se", "2e", 0.1025, 0.25, 0.8668], ["Se", "2e", 0.5707, 0.25, 0.8261], ["Se", "2e", 0.7842, 0.25, 0.4894]], "relaxed_in": "r²SCAN+rVV10", "starting_structure": "a calculated one from the Alexandria database"}, "values": {"r²SCAN_gap_without_the_coupling_eV": 0.96, "r²SCAN_gap_with_the_coupling_eV": 0.35, "valence_top_at": "zone-boundary point k = (0, 0, 0.5)", "conduction_bottom_at": "zone-boundary point k = (0.5, 0, 0)", "valence_spin_splitting_meV": 0, "valence_spin_splitting_coefficient_α_eV_Å": 0, "conduction_spin_splitting_meV": 0, "conduction_spin_splitting_coefficient_α_eV_Å": 0}, "ground_state": {"method": "r²SCAN+rVV10", "program": "dft", "energy_above_hull_meV_per_atom": 25, "magnetic_order": "none"}, "notes_on_the_results": {"notes": ["In so narrow a gap the coupling may have inverted the bands, which this calculation doesn't check.", "Without the coupling, neither edge is a threefold level that lies clear of the other bands, so no split-off energy is given."]}, "run_times": {"this_property": ["r²SCAN single point, 2 runs (12 atoms): 13 s (36 k-points) and 31 s (140 k-points) on 4 vCPUs (AMD EPYC).", "r²SCAN single point with band energies (12 atoms, 36 k-points, bands at 73 k-points): 12 s on 16 vCPUs (AMD EPYC).", "r²SCAN single point with band energies (12 atoms, 36 k-points, bands at 17 k-points): 19 s on 4 vCPUs (AMD EPYC).", "r²SCAN+SOC single point with band energies (12 atoms, 36 k-points, with a search for the band edges over many further k-points): 23 s on 16 vCPUs (AMD EPYC).", "Together these used 14 vCPU-minutes."]}}